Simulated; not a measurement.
{"formula": "HgIn2Te4", "space_group": "I-42m", "property": "the gap, split-off energies, and Rashba and valley splittings of an insulator", "method": {"name": "a study of the band edges with spin–orbit coupling, starting from the crystal as relaxed in r²SCAN+rVV10", "program": "dft", "settings": {"functional": "r2SCAN"}, "run_in": "r²SCAN with spin–orbit coupling", "as_run": ["The DFT code calculated the crystal again in r²SCAN with spin–orbit coupling, self-consistently and with no atom moved."], "in_general": "The DFT code finds the band edges self-consistently with spin–orbit coupling, on the ground state's structure. A Rashba or other linear coefficient is half the slope at which the spins' branches part, from where time reversal joins them. In r²SCAN, split-off energies lie typically 5% under the measurements in Carrier and Wei (arXiv:cond-mat/0403409). One giant Rashba splitting matches Sakano's photoemission (arXiv:1205.3005). The gaps are too narrow. The DFT code gives the levels and spins. Our own scripts take their differences and slopes, and take the crystal field out of a split-off energy by Hopfield's model.", "caveats": ["Two orderings of Hg and In have been reported. This is the one in I-42m, and the one in I-4 is calculated apart."]}, "notes": ["The DFT code calculated the crystal again in r²SCAN with spin–orbit coupling, self-consistently and with no atom moved."], "structure": {"cell": {"a": 6.217, "c": 12.663}, "sites": [["Hg", "2a", 0, 0, 0], ["In", "4d", 0, 0.5, 0.25], ["Te", "8i", 0.2794, 0.2794, 0.1131]], "relaxed_in": "r²SCAN+rVV10", "starting_structure": "a guess, made by ordering Hg and In as in a defect stannite, in the cell of an entry of the Crystallography Open Database"}, "values": {"band_gap_with_spin–orbit_coupling_in_r²SCAN_in_eV": 0.64, "split-off_energy_of_the_valence_edge_in_r²SCAN_in_eV": 0.769, "spin_splitting_at_the_valence_edge_in_r²SCAN_in_meV": 0, "linear_coefficient_of_the_valence_edge's_spin_splitting_in_r²SCAN_in_eV_Å": 0.06, "share_of_Rashba's_pattern_in_the_valence_edge's_spins_in_r²SCAN_in_%": 0, "share_of_the_valence_edge's_spins_on_one_axis_in_r²SCAN_in_%": null, "overall_share_of_the_valence_edge's_spins_on_one_axis_in_r²SCAN_in_%": null, "split-off_energy_of_the_conduction_edge_in_r²SCAN_in_eV": null, "spin_splitting_at_the_conduction_edge_in_r²SCAN_in_meV": 2, "linear_coefficient_of_the_conduction_edge's_spin_splitting_in_r²SCAN_in_eV_Å": 0.27, "share_of_Rashba's_pattern_in_the_conduction_edge's_spins_in_r²SCAN_in_%": 0, "share_of_the_conduction_edge's_spins_on_one_axis_in_r²SCAN_in_%": 50, "overall_share_of_the_conduction_edge's_spins_on_one_axis_in_r²SCAN_in_%": 50, "valley_splitting_of_the_valence_edge_in_r²SCAN_in_meV": 0}, "notes_on_the_results": {"notes": ["Band gap with the coupling: 0.64 eV, direct, at Γ, against 0.89 eV without it.", "Without the coupling, the valence edge at Γ has three levels within 225 meV. With it, the second pair of levels there lies 144 meV lower than the first, and the third 865 meV lower. That fits one threefold level which the crystal field has split, with a split-off energy of 769 meV, though the levels' orbitals weren't examined.", "Without the coupling, the conduction edge isn't a threefold level that lies clear of the other bands, so it gets no split-off energy.", "Spins at the valence edge: the band's two branches lie within 1 meV of each other. Near Γ they part by 2αk, with a linear coefficient α of 0.06 eV Å across [0 0 1] and next to nothing along it. The two branches carry next to no spin.", "Spins at the conduction edge: the band's two branches lie 2.0 meV apart. The edge lies 0.004 Å⁻¹ from Γ, where time reversal makes them meet, and under 1 meV lower than the band there. Near Γ they part by 2αk, with a linear coefficient α of 0.27 eV Å across [0 0 1] and next to nothing along it. The spins turn the opposite way to k as k goes round the point, in Dresselhaus's pattern. Their component along any one axis makes up at most 50% of their squared length, with each direction of k weighted by its splitting squared. By the same measure, Rashba's pattern makes up 0%."]}, "run_times": {"this_calculation": ["r²SCAN single point, 2 runs (7 atoms): 10 s (36 k-points) and 23 s (147 k-points) on 4 vCPUs.", "r²SCAN single point with band energies, 4 runs (7 atoms, 5×5×5 k-mesh): from 15 s (bands at 11 k-points) to 53 s (bands at 61 k-points) on 4 vCPUs, summing to 2.2 min.", "r²SCAN+SOC single point with band energies (7 atoms, 75 k-points, with a search for the band edges over many further k-points): 58 s on 16 vCPUs (AMD EPYC).", "Together these used 26 vCPU-minutes."]}}